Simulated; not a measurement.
{"formula": "Al2Te5", "space_group": "C2/m", "property": "point defect", "of": {"defect": "interstitial H"}, "method": {"name": "HSE06 supercell at one k-point, with the atoms held where r²SCAN+rVV10 left them after a search in PBEsol, and corrected for its size", "program": "VASP 6.6.1, with our DFT code for the band gap and the permittivities, and pydefect 0.10.1 for the correction", "known_error": "Hydrogen's levels were 0.09 eV from measured ones on average in eight semiconductors."}, "notes": ["Charges from +1 to −1 were calculated, in a supercell of 49 atoms whose images lie 9.9 Å apart. There, at one mean-value k-point, away from Γ, VASP relaxed twelve defect structures with PBEsol, and then, with r²SCAN+rVV10, the best at each charge that the defect held. A relaxation stops, often at its first step in the second functional, once it is predicted to gain under 4 meV more in the first or 8 meV in the second, and that gain is counted. One that runs out of steps may have up to 50 meV left. The size correction (after Kumagai and Oba) uses a static permittivity of 8 to 55 by axis.", "Only its likeliest places were calculated, so a lower one may have been missed. Only the nearest neighbours are listed, so longer bonds may be left out.", "The remaining notes are on the crystal's structure and ground state.", "Without spin–orbit coupling, a narrow gap in r²SCAN+rVV10 of a compound of Sb, Te, Hg or Tl can be too wide as well as too narrow."], "values": {"host_band_gap_eV": 1.43, "stable_charges": [1, -1], "transition_levels": [{"charges": "+1/-1", "above_valence_band_eV": 0.53, "below_conduction_band_eV": 0.9}]}, "structure": {"cell": {"a": 13.705, "b": 4.168, "c": 9.945, "beta": 126.79}, "sites": [["Al", "4i", 0.3726, 0, 0.5972], ["Te", "2a", 0, 0, 0], ["Te", "4i", 0.182, 0, 0.607], ["Te", "4i", 0.4116, 0, 0.1242]], "relaxed_in": "r²SCAN+rVV10", "starting_structure": "a calculated one from the Materials Project"}, "ground_state": {"method": "r²SCAN+rVV10", "program": "our DFT code", "energy_above_hull_meV_per_atom": 0, "magnetic_order": "none"}, "notes_on_the_results": {"notes": ["VASP then ran HSE06 on two of the defect's structures and on the perfect cell, with the atoms held. Those are the states that were stable in r²SCAN or might become so, and the hybrid hasn't tested any other charge. The valence-band top is the perfect cell's highest level, moved by r²SCAN's step from its k-point to the true top, and the gap of 1.4 eV is HSE06's by our DFT code. These values leave out spin–orbit coupling, which narrows the ground state's gap by 0.03 eV.", "As the Fermi level rises through the gap, the defect's charge goes from +1 to −1. (+1/−1) lies 0.53 eV above the valence-band top and 0.90 eV below the conduction-band bottom. It takes more than one electron at once (negative U), and there the charge 0 lies 0.51 eV higher by a hydrogen-like estimate.", "Counting from the valence-band top, the study from r²SCAN+rVV10's energies, in the same gap, has (+1/−1) at 0.48 eV.", "At a charge of +1, it has 1 Te at 1.69 Å. At a charge of −1, it has 2 Al at 1.76 Å, and 2 Al atoms have moved 0.7 Å towards it."]}, "run_times": {"this_property": ["Our DFT code, r²SCAN single point, 2 runs (7 atoms): 9 s (48 k-points) and 14 s (180 k-points) on 4 vCPUs (AMD EPYC).", "Our DFT code, r²SCAN single point with band energies, 4 runs (7 atoms): from 9 s (48 k-points, bands at 10 k-points) to 16 s (48 k-points, bands at 61 k-points) on 4 vCPUs (AMD EPYC), summing to 54 s.", "Our DFT code, HSE06 single point with band energies (7 atoms, 81 k-points, bands at 8 k-points): 2.5 min on 16 vCPUs (AMD EPYC).", "Our DFT code, r²SCAN DFPT Γ-point phonons, permittivity and Born charges with their ground state (7 atoms, 81 k-points, 192-point k-mesh for the density and further k-points of its own for the field's response): 77 s on 16 vCPUs (AMD EPYC).", "pydefect, finite-size charge corrections, 14 runs: 2 to 4 s each on 4 vCPUs, summing to 37 s.", "Its runs, timed or not, include those on the perfect crystal, and the semilocal search for the defect's structures."]}}